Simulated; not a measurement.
{"formula": "Ca2Hf7O16", "space_group": "R-3", "property": "lattice thermal conductivity", "of": {"temperature_K": 300}, "method": {"name": "the phonons' Boltzmann equation with three-phonon, four-phonon and isotope scattering, and wave-like tunnelling between branches, on forces from r²SCAN", "program": "The DFT code, phono3py 4.13 and FourPhonon 1.3, with our own scripts for the force constants", "known_error": "In our test of r²SCAN near 300 K on 44 crystals that are bonded in three dimensions, it lay typically 13% above single crystals' measured values and 50% above polycrystals', and one in ten was off by a factor of 2."}, "notes": ["The crystal is taken as perfectly ordered, and any mixing of its elements on one kind of site, as in a solid solution, would usually lower the conductivity, and greatly if their masses differ widely.", "The conductivity is a mean over directions, for the perfect lattice as it is at 0 K, whether or not that survives to this temperature.", "The force constants were fitted to the forces in 56 randomly displaced supercells, with Born charges found by perturbation theory with r²SCAN.", "The strongest bonds set the cubic forces' share, which says little of a loosely held atom.", "The carriers' medians are weighted by the heat that each mode carries, and that of the free path needn't be the product of the other two. These medians follow whichever modes still carry the heat, so more scattering can raise them.", "Branches are counted from the lowest at each wavevector.", "The phonons' mesh has 225 wavevectors, and a listed mode's share of the heat is that of all its equivalent wavevectors together. The modes nearest Γ also stand for the longer waves that the mesh misses, so their shares, and those of the lowest frequencies, depend on the mesh.", "Tunnelling between branches is in the conductivity, and is left out of the shares of the heat and of the medians. Tunnelling isn't calculated again for any figure in grains, with one isotope or without four-phonon scattering.", "The grains' walls are taken to scatter every phonon.", "Wavevectors q are in the reciprocal axes of the conventional cell.", "The values leave out spin–orbit coupling.", "The remaining notes are on the crystal's structure and ground state.", "The gap in r²SCAN is typically 20 to 30% too narrow, by our tests."], "values": {"conductivity_W_per_m_K": 4.6, "conductivity_by_axis_W_per_m_K": {"a": 4.7, "b": 4.7, "c": 4.5}, "isotopically_pure_conductivity_W_per_m_K": 4.6, "conductivity_in_100_nm_grains_W_per_m_K": 3.2, "lattice_thermal_diffusivity_mm2_per_s": 1.7, "isochoric_heat_capacity_MJ_per_m3_K": 2.63, "heat_carriers": {"median_free_path_nm": 39, "median_speed_km_per_s": 3.2, "median_lifetime_ps": 9.9, "percent_of_heat_capacity_that_carries_half_the_heat": 0.55}, "frequency_below_which_heat_is_carried_cm-1": {"50%": 57, "90%": 137}, "percent_of_heat_by_frequency_cm-1": {"0 to 25": 6, "25 to 50": 38, "50 to 75": 21, "75 to 100": 19, "100 to 125": 4, "125 to 150": 2, "150 to 175": 2, "175 to 200": 1, "200 to 225": 1, "225 to 250": 0, "over 250": 5}, "percent_of_heat_by_branch": {"1": 21, "2": 36, "3": 23, "4": 3, "5": 2, "6": 1, "7 to 75": 14}, "modes_that_carry_the_most_heat": [{"branch": 2, "at": "q = (1/5, 0, 0)", "equivalent_wavevectors": 6, "frequency_cm-1": 43, "speed_km_per_s": 3.3, "lifetime_ps": 40, "percent_of_heat": 8.7}, {"branch": 3, "at": "q = (0, 0, 1/3)", "equivalent_wavevectors": 2, "frequency_cm-1": 26, "speed_km_per_s": 6.1, "lifetime_ps": 78, "percent_of_heat": 5.0}, {"branch": 2, "at": "q = (1/5, 0, 1/3)", "equivalent_wavevectors": 6, "frequency_cm-1": 44, "speed_km_per_s": 3.3, "lifetime_ps": 25, "percent_of_heat": 4.8}, {"branch": 3, "at": "q = (1/5, 0, 0)", "equivalent_wavevectors": 6, "frequency_cm-1": 72, "speed_km_per_s": 5.4, "lifetime_ps": 8.2, "percent_of_heat": 4.8}, {"branch": 2, "at": "q = (0, 1/5, 1/3)", "equivalent_wavevectors": 6, "frequency_cm-1": 44, "speed_km_per_s": 3.3, "lifetime_ps": 24, "percent_of_heat": 4.7}, {"branch": 3, "at": "q = (0, 1/5, 1/3)", "equivalent_wavevectors": 6, "frequency_cm-1": 76, "speed_km_per_s": 5.2, "lifetime_ps": 8.2, "percent_of_heat": 4.0}, {"branch": 3, "at": "q = (1/5, 0, 1/3)", "equivalent_wavevectors": 6, "frequency_cm-1": 76, "speed_km_per_s": 5.2, "lifetime_ps": 7.5, "percent_of_heat": 3.6}, {"branch": 1, "at": "q = (0, 0, 1/3)", "equivalent_wavevectors": 2, "frequency_cm-1": 15, "speed_km_per_s": 3.5, "lifetime_ps": 160, "percent_of_heat": 3.2}], "heat_capacity_weighted_anharmonic_linewidth_percent_of_frequency": 2.7, "cubic_forces_at_classical_thermal_displacements_percent_of_harmonic": 13, "four_phonon_percent_of_heat_carrying_phonons_scattering": 5, "tunnelling_percent_of_conductivity": 14}, "structure": {"cell": {"a": 6.327, "c": 26.355}, "sites": [["Ca", "6c", 0, 0, 0.3333], ["Hf", "3a", 0, 0, 0], ["Hf", "18f", 0.0016, 0.3725, 0.8859], ["O", "6c", 0, 0, 0.238], ["O", "6c", 0, 0, 0.4263], ["O", "18f", 0.0077, 0.2882, 0.9596], ["O", "18f", 0.0135, 0.2877, 0.1361]], "relaxed_in": "r²SCAN", "starting_structure": "a calculated one from the Materials Project"}, "ground_state": {"method": "r²SCAN", "program": "dft", "energy_above_hull_meV_per_atom": 3, "magnetic_order": "none"}, "notes_on_the_results": {"notes": ["The conductivity would be 4% higher without four-phonon scattering, and unchanged in the relaxation-time approximation.", "Our own correction for the longest sound waves, which phono3py's mesh samples poorly, gives 6% of the conductivity.", "A separate calculation of its harmonic spectrum, by frozen waves, found no imaginary mode at its own wavevectors."]}, "run_times": {"this_property": ["Drawing of randomly displaced supercells: 2 s on 4 vCPUs (AMD EPYC).", "r²SCAN single point, 60 runs: from 15 s (100 atoms, 2 k-points) to 95 s (125 atoms, 6 k-points) on 16 vCPUs (AMD EPYC), summing to 40 min.", "r²SCAN DFPT permittivity and Born charges with their ground state (25 atoms, 32 k-points, 32-point k-mesh for the field's response in a reduced basis): 2.2 min on 16 vCPUs (AMD EPYC).", "phono3py and FourPhonon, phonon Boltzmann transport with three-phonon scattering and randomly sampled four-phonon processes, after a fit of force constants to given forces (25 atoms, 225 three-phonon q-points): 4.7 min on 16 vCPUs (AMD EPYC).", "Together these used 13 vCPU-hours."]}}